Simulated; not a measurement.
{"formula": "MgPd2In", "space_group": "Fm-3m", "property": "plasma frequency and Fermi velocity", "method": {"name": "r²SCAN", "program": "The DFT code and BoltzTraP2 26.3.1", "known_error": "In our tests on 28 metals, its plasma frequencies missed the measured ones by 13% in the median and were mostly too high, most of all in the magnets Fe and FeSn, at 1.7 and 2.6 times the measured."}, "notes": ["BoltzTraP2 interpolated the bands from 120 irreducible k-points. The sums over the Fermi surface are at 300 K, without spin–orbit coupling. The plasma frequency is Drude's, unscreened. All electrons are taken to have one mean free path λ, which isn't calculated. Correlations that make electrons heavier are left out."], "values": {"plasma_frequency_eV": 7.97, "rms_fermi_velocity_1e5_m_per_s": 10.7, "resistivity_times_mean_free_path_1e-16_ohm_m2": 8.39}, "structure": {"cell": {"a": 6.425}, "sites": [["Mg", "4a", 0, 0, 0], ["Pd", "8c", 0.25, 0.25, 0.25], ["In", "4b", 0.5, 0.5, 0.5]], "relaxed_in": "r²SCAN", "starting_structure": "a calculated one from the Open Quantum Materials Database"}, "ground_state": {"method": "r²SCAN", "program": "dft", "energy_above_hull_meV_per_atom": 0, "magnetic_order": "none"}, "run_times": {"this_property": ["r²SCAN single point with band energies, 3 runs (4 atoms, 9×9×9 k-mesh): from 2 s (bands at 47 k-points) to 7 s (bands at 320 k-points) on 4 vCPUs (AMD EPYC), summing to 12 s.", "BoltzTraP2, band interpolation and Boltzmann transport, 2 runs (4 atoms, 3 bands): 12 s (47 irreducible k-points) and 13 s (120 irreducible k-points) on 4 vCPUs (AMD EPYC).", "Together these used 2.5 vCPU-minutes."]}}